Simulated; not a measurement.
{"formula": "IrSb3", "space_group": "Im-3", "property": "relaxed structure and ground state", "method": {"name": "PBE+D3", "program": "dft", "in_general": "The crystal is relaxed with density functional theory in a plane-wave PAW code, using PBE+D3, with spin. That is PBE, a GGA functional, with the D3(BJ) correction for dispersion forces. DFT starts from a learned potential's guess (PET-MAD or PET-OMat) where that lies near the starting structure, and from the starting structure too where the guess goes far. A few collinear magnetic orders are tried wherever a moment survives, and the relaxation keeps the starting symmetry unless such an order lowers it. All this is at 0 K, for perfectly ordered crystals, without zero-point energy, spin–orbit coupling or a Hubbard U."}, "structure": {"cell": {"a": 9.293}, "sites": [["Ir", "8c", 0.25, 0.25, 0.25], ["Sb", "24g", 0, 0.1535, 0.3403]], "relaxed_in": "PBE+D3", "starting_structure": "a measured one from the Crystallography Open Database", "before_relaxation": {"space_group": "Im-3", "cell": {"a": 9.249}, "sites": [["Ir", "8c", 0.25, 0.25, 0.25], ["Sb", "24g", 0, 0.157, 0.343]]}}, "values": {"volume_Å3_per_atom": 25.08, "density_g_per_cm3": 9.23, "formation_energy_eV_per_atom": -0.315, "band_gap_eV": 0.16, "least_direct_gap_eV": 0.16, "magnetic_order": "none"}, "measured": ["Measured at an unlisted temperature: a = 9.249 Å (Kjekshus and Pedersen, Acta Crystallographica 14, 1065, 1961; COD 2310426). The relaxed volume is 1.4% larger. In the measured cell, the relaxed fractional coordinates put every atom within 0.05 Å of its measured place."], "notes_on_the_results": {"notes": ["Relaxed IrSb₃: space group Im-3, 16 atoms in the primitive cell, 25.08 Å³ per atom, 9.23 g/cm³", "Neighbours: Ir has 6 Sb at 2.63 Å [octahedron, angles 85 to 95°]. Sb has 2 Ir at 2.63 Å and 2 Sb at 2.85 and 2.97 Å.", "Formation energy: −0.315 eV per atom, from fcc Ir (space group Fm-3m) and rhombohedral Sb (space group R-3m).", "Magnetism: no moments survive from a start with parallel spins.", "Band gap (PBE+D3): 0.16 eV, direct, at Γ."]}, "run_times": {"this_calculation": ["PBE+D3 single point, 5 runs (16 atoms): from 3 s (3×3×3 k-mesh, light settings) to 9 s (128 k-points) on 4 vCPUs (AMD EPYC), summing to 30 s.", "PBE+D3 relaxation (16 atoms, 4×4×4 k-mesh, 4 steps): 9 s on 4 vCPUs (AMD EPYC).", "PBE+D3 single point with band energies, 4 runs (16 atoms, 4×4×4 k-mesh): from 5 s (bands at 2 k-points) to 11 s (bands at 23 k-points) on 4 vCPUs (AMD EPYC), summing to 26 s.", "s-dftd3, D3 dispersion energies at several volumes (16 atoms): 1 s on 4 vCPUs (AMD EPYC).", "Together these used 4.4 vCPU-minutes."]}}